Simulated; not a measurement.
{"formula": "Cu3AuS2", "space_group": "R-3m", "property": "Bader charges", "method": {"name": "r²SCAN, with Bader's analysis of the density", "program": "our DFT code", "known_error": "In our tests on over 100 crystals, our DFT code's and VASP's mean charges of an element differed by 0.01 e in the median, and by about 0.3 e at most, in perchlorates, where our DFT code's match a calculation with all the electrons."}, "notes": ["A Bader charge is not an oxidation state: in a salt it's usually smaller, and in an alloy it also counts how the atoms share the space.", "Our own script averages the atoms' charges, and gives any maximum of the density on a bond between two like atoms of a non-metal or metalloid to those atoms.", "The values leave out spin–orbit coupling.", "The remaining notes are on the crystal's structure and ground state.", "r²SCAN puts Cu's and Ag's filled d levels too high, so such a compound's gap is typically 0.6 to 1.1 eV too narrow, and can close.", "With spin–orbit coupling a gap in r²SCAN is usually too narrow, so it needn't be nearer the real one than the gap without."], "structure": {"cell": {"a": 6.947, "c": 8.984}, "sites": [["Cu", "9d", 0.5, 0, 0.5], ["Au", "3b", 0, 0, 0.5], ["S", "6c", 0, 0, 0.244]], "relaxed_in": "r²SCAN", "starting_structure": "a calculated one from the Alexandria database"}, "values": {"mean_charges_e": {"Cu": 0.44, "Au": 0.06, "S": -0.69}, "mean_basin_volumes_Å3": {"Cu": 18.3, "Au": 27.3, "S": 21.5}}, "ground_state": {"method": "r²SCAN", "program": "our DFT code", "energy_above_hull_meV_per_atom": 99, "magnetic_order": "none"}, "notes_on_the_results": {"notes": ["The remaining notes are on the crystal's structure and ground state.", "Another structure of this formula, one built by analogy in space group R32, lies 33 meV per atom below the crystal."]}, "run_times": {"this_property": ["Our DFT code, r²SCAN single point with Bader charges (6 atoms, 500 k-points): 12 s on 4 vCPUs (AMD EPYC)."]}}